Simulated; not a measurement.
{"formula": "Sn2Se3S", "space_group": "Pm", "property": "relaxed structure and formation energy", "method": {"name": "r²SCAN+rVV10", "program": "dft", "known_error": "On layered crystals in our tests, it missed measured formation enthalpies by 0.08 eV per atom and volumes by 1.9% on average. Its competing phases and elements may have used any of our builds. Put on one zero, their energies agreed within 0.13 meV per atom in nine of ten, but about one magnetic run in fifty ended in another state."}, "notes": ["A learned potential took the relaxation's first steps, and DFT finished it. No distortion of lower symmetry was looked for, except any that an order of spins or orbitals brings, so the crystal may be unstable against one.", "The values with spin–orbit coupling rest on a further run, with no atom moved. All the others leave it out.", "The hull is built from a list of measured and predicted phases of these elements, in the same method. Most of those were relaxed by a learned potential and then loosely by DFT, which in a few left the potential's cell as it was.", "A label such as Sn1 counts that element's sites, in the structure's order.", "The formation energy is relative to grey Sn, trigonal Se and orthorhombic S₈."], "caution": "Some of these results are doubtful; see the notes after them.", "values": {"formation_energy_eV_per_atom": -0.456, "energy_above_hull_meV_per_atom": 6, "cohesive_energy_eV_per_atom": 3.48, "band_gap_eV": 0.98, "gap_is_direct": false, "least_direct_gap_eV": 1.11, "density_g_per_cm3": 5.49, "volume_Å3_per_atom": 25.54, "magnetic_order": "none", "formation_energy_with_spin_orbit_eV_per_atom": -0.451, "band_gap_with_spin_orbit_eV": 0.95, "least_direct_gap_with_spin_orbit_eV": 1.08, "dimensions_of_bonding": 2, "is_polar": true, "nearest_neighbours_Å": {"Sn–S": 2.6, "Sn–Se": 2.69}, "neighbours": {"Sn1": "2 S at 2.61 Å and 4 Se (1 at 2.69, 2 at 2.70 and 1 at 2.71 Å) [SnS₂Se₄ octahedron]", "Sn2": "1 S at 2.60 Å and 5 Se (3 at 2.70 and 2 at 2.71 Å) [SnSSe₅ octahedron]", "Se1": "3 Sn (1 at 2.69 and 2 at 2.70 Å)", "Se2": "3 Sn at 2.71 Å", "Se3": "3 Sn at 2.70 Å", "S": "3 Sn (1 at 2.60 and 2 at 2.61 Å)"}, "shortest_distances_of_other_pairs_Å": {"Sn–Sn": 3.76}, "lowest_mixture_of_other_formulas": [{"formula": "SnSe2", "space_group": "P-3m1", "share_of_atoms": 0.75, "formation_energy_eV_per_atom": -0.443, "structure_is_from": "the Materials Project"}, {"formula": "SnS2", "space_group": "P-3m1", "share_of_atoms": 0.25, "formation_energy_eV_per_atom": -0.521, "structure_is_from": "the Materials Project"}], "energy_above_that_mixture_meV_per_atom": 6}, "structure": {"cell": {"a": 6.179, "b": 3.786, "c": 6.551, "beta": 89.97}, "sites": [["Sn", "1a", 0, 0, 0], ["Sn", "1b", 0.0035, 0.5, 0.4957], ["Se", "1a", 0.2595, 0, 0.3298], ["Se", "1a", 0.7449, 0, 0.6635], ["Se", "1b", 0.2568, 0.5, 0.8321], ["S", "1b", 0.7692, 0.5, 0.1662]], "relaxed_in": "r²SCAN+rVV10", "before_relaxation": {"source": "a calculated one from the Open Quantum Materials Database", "space_group": "Pm", "cell": {"a": 6.513, "b": 3.824, "c": 6.626, "beta": 90.04}, "sites": [["Sn", "1a", 0, 0, 0], ["Sn", "1b", 0.0011, 0.5, 0.496], ["Se", "1a", 0.2491, 0, 0.3312], ["Se", "1a", 0.7514, 0, 0.6641], ["Se", "1b", 0.2469, 0.5, 0.831], ["S", "1b", 0.778, 0.5, 0.1654]]}}, "notes_on_the_results": {"notes": ["Through its 4 Se and 2 S, Sn1 shares edges with 6 Sn. Through its 5 Se and 1 S, Sn2 shares edges with 6 Sn.", "The strongest bonds, judged by their lengths, form layers, and the shortest contact between those is Se–Se at 3.71 Å.", "Another structure of this formula, one from OQMD in space group P-1, lies 3 meV per atom above the crystal, which counts as a tie, and its volume is about 2% larger.", "No moments survive from a start with parallel spins.", "The band gap is indirect, from the zone-boundary point k = (0, 0, 0.5) to a point near k = (0.33, 0.49, −0.48). The least direct gap lies at a point near k = (0.33, 0, −0.12). Here k is in the reciprocal axes of the conventional cell.", "At its size, the gap in r²SCAN+rVV10 is typically 20 to 40% too narrow, by our tests, and can be under half the real one."]}, "run_times": {"relaxation_and_ground_state": ["The learned potential PET-MAD, first guess at the structure, which DFT may not use (6 atoms): 10 s on 4 vCPUs (Intel Xeon).", "r²SCAN+rVV10 single point, 2 runs (6 atoms): 9 s (48 k-points) and 15 s (54 k-points, spin-polarised) on 4 vCPUs (AMD EPYC).", "r²SCAN+rVV10 relaxation (6 atoms, 54 k-points, 7 steps): 26 s on 4 vCPUs (AMD EPYC).", "r²SCAN+rVV10 relaxation (6 atoms, 240 k-points, 6 steps): 11 s on 16 vCPUs (AMD EPYC).", "r²SCAN+rVV10 single point with band energies, 5 runs (6 atoms, 60 k-points): from 11 s (bands at 10 k-points) to 21 s (bands at 118 k-points) on 4 vCPUs (AMD EPYC), summing to 76 s.", "r²SCAN+rVV10+SOC single point with band energies (6 atoms, 48 k-points, bands at 15 k-points): 9 s on 16 vCPUs (AMD EPYC).", "Together these used 14 vCPU-minutes."]}}